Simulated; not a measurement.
{"material": "amorphous Mg₀.₅Si₀.₅O₁.₂₉N₀.₁₄ on GaN", "family": "amorphous insulators on GaN and silicon carbide", "design": {"channel": "GaN", "host": "Mg", "guest": "Si", "share": 0.5, "nitrogen": 0.1}, "what": "one periodic stack of amorphous Mg₀.₅Si₀.₅O₁.₂₉N₀.₁₄ and GaN(0001), with two interfaces", "formula": "Ga120Mg27H18N128O78Si27", "method": "Quenched from the melt with the learned potential PET-MAD, and partly relaxed in r²SCAN with the channel's inner planes held. The barriers use this stack's line-up, HSE06 edges for the channel, and dielectric-dependent PBE0 edges for the vibrating glass. The channel is two mirrored halves, whose backs are capped with hydrogen and face each other across a gap.", "check_against_measurements": {"summary": "Barriers for holes were compared with 18 photoemission values from three groups, mostly of simple oxides on GaN. A change of insulator within one group's values was 0.63 eV off, against 1.03 eV for predicting no change, but among the metal oxides alone it was hardly better than predicting no change. Barriers for electrons failed the same check (1.6 eV off, no better than no change), and oxynitrides, the interface's own dipole and the other properties are unchecked.", "properties": {"barrier for holes": {"bar": "missed, with an error in a change of 0.63 eV, where 0.5 was allowed and predicting no change gives 1.03", "least_change_taken_as_resolved": "0.65 eV"}}, "failed": {"barrier for electrons": "an error in a change of 1.63 eV, against a bar of 0.50 and 1.60 for predicting no change"}}, "known_limit": "Against 12 measured cases on GaN and SiC, ten of this method's conduction edges were within about 0.8 eV, as often high as low. MgO's was about 3 eV too low, and that of an oxide of Al and Ti 1.5 eV too high. So a change in the barrier for electrons between insulators was no better than predicting none.", "caveats": ["By our own rule, a cell is partly crystallised if its cations' strongest Bragg peak is over half a perfect crystal's. Glassy ones have 0.15 to 0.4 of it, and some lie between.", "The hybrid's gaps of these glasses can miss those of real films by about 2 eV either way. Silica's is 9.9 eV against a measured 8.9 (Afanas'ev and Stesmans, 2000), and MgO's barriers on GaN are 2.3 eV for holes and 0.1 for electrons, against a measured 1.2 and 2.8 (Supardan and colleagues, 2019)."], "why_null": "On GaN, this method put the conduction edge about 3 eV too low for MgO, and 1.5 eV too high for an oxide of Al and Ti, so it gives no barrier for electrons for insulators like those.", "against_photoemission": "This very pair wasn't compared. In the check's MgO on GaN, the insulator's conduction edge over the channel's valence edge is 2.91 eV below one group's measured value, and the barrier for holes is 1.12 eV above one group's measured value. In the check's SiO₂ on GaN, the barrier for holes is within 0.1 eV of the median of 2 series of measurements (whose values span 1.2 eV). Nitrogen moves the valence edge, and this design may miss by another amount.", "quench_ps": 13.8, "partly_crystallised": false, "strongest_bragg_peak_of_the_cations": 0.185, "barriers_ev": {"electrons": null, "holes": 0.678}, "r2scan_gap_at_one_k_point_ev": 0.586, "largest_force_left_ev_angstrom": 0.084, "structure_from_learned_potential": {"lattice_angstrom": [[9.567, 5.524, 0.0], [-9.567, 5.524, 0.0], [0.0, 0.0, 47.557]], "sites_fractional": [["Ga", 0.0022, 0.4984, 0.5879], ["Ga", 0.1688, 0.8373, 0.5878], ["Ga", 0.9987, 0.998, 0.5882], ["Ga", 0.1632, 0.3333, 0.5918], ["Ga", 0.3365, 0.6677, 0.5914], ["Ga", 0.3434, 0.1723, 0.5894], ["Ga", 0.5015, 0.5048, 0.5861], ["Ga", 0.6712, 0.8371, 0.5896], ["Ga", 0.5041, 0.9976, 0.5943], ["Ga", 0.6729, 0.3382, 0.5864], ["Ga", 0.8374, 0.6698, 0.5863], ["Ga", 0.8382, 0.1672, 0.5936], ["N", 0.1696, 0.6688, 0.5771], ["N", 0.34, 0.0033, 0.5776], ["N", 0.1717, 0.1681, 0.5784], ["N", 0.3302, 0.4985, 0.5768], ["N", 0.5012, 0.8343, 0.5766], ["N", 0.5058, 0.3384, 0.5749], ["N", 0.6708, 0.6683, 0.5752], ["N", 0.8362, 0.0041, 0.5759], ["N", 0.6695, 0.1676, 0.5786], ["N", 0.8371, 0.5029, 0.5747], ["N", 0.0035, 0.8344, 0.5743], ["N", 0.9989, 0.3307, 0.5761], ["Ga", 0.1677, 0.6669, 0.5355], ["Ga", 0.3357, 0.0007, 0.5358], ["Ga", 0.1675, 0.1675, 0.536], ["Ga", 0.3314, 0.4998, 0.5354], ["Ga", 0.4999, 0.8337, 0.536], ["Ga", 0.5005, 0.3337, 0.5342], ["Ga", 0.6674, 0.6678, 0.5344], ["Ga", 0.8332, 0.0009, 0.5354], ["Ga", 0.6672, 0.165, 0.5364], ["Ga", 0.834, 0.5004, 0.534], ["Ga", 0.0008, 0.8339, 0.534], ["Ga", 0.9991, 0.3315, 0.5355], ["N", 0.0, 0.5, 0.5219], ["N", 0.1667, 0.8333, 0.5219], ["N", 0.0, 0.0, 0.5219], ["N", 0.1667, 0.3333, 0.5219], ["N", 0.3333, 0.6667, 0.5219], ["N", 0.3333, 0.1667, 0.5219], ["N", 0.5, 0.5, 0.5219], ["N", 0.6667, 0.8333, 0.5219], ["N", 0.5, 0.0, 0.5219], ["N", 0.6667, 0.3333, 0.5219], ["N", 0.8333, 0.6667, 0.5219], ["N", 0.8333, 0.1667, 0.5219], ["Ga", 0.0, 0.5, 0.4807], ["Ga", 0.1667, 0.8333, 0.4807], ["Ga", 0.0, 0.0, 0.4807], ["Ga", 0.1667, 0.3333, 0.4807], ["Ga", 0.3333, 0.6667, 0.4807], ["Ga", 0.3333, 0.1667, 0.4807], ["Ga", 0.5, 0.5, 0.4807], ["Ga", 0.6667, 0.8333, 0.4807], ["Ga", 0.5, 0.0, 0.4807], ["Ga", 0.6667, 0.3333, 0.4807], ["Ga", 0.8333, 0.6667, 0.4807], ["Ga", 0.8333, 0.1667, 0.4807], ["N", 0.1667, 0.6667, 0.4673], ["N", 0.3333, 1.0, 0.4673], ["N", 0.1667, 0.1667, 0.4673], ["N", 0.3333, 0.5, 0.4673], ["N", 0.5, 0.8333, 0.4673], ["N", 0.5, 0.3333, 0.4673], ["N", 0.6667, 0.6667, 0.4673], ["N", 0.8333, 1.0, 0.4673], ["N", 0.6667, 0.1667, 0.4673], ["N", 0.8333, 0.5, 0.4673], ["N", 0.0, 0.8333, 0.4673], ["N", 1.0, 0.3333, 0.4673], ["Ga", 0.1667, 0.6667, 0.4261], ["Ga", 0.3333, 1.0, 0.4261], ["Ga", 0.1667, 0.1667, 0.4261], ["Ga", 0.3333, 0.5, 0.4261], ["Ga", 0.5, 0.8333, 0.4261], ["Ga", 0.5, 0.3333, 0.4261], ["Ga", 0.6667, 0.6667, 0.4261], ["Ga", 0.8333, 1.0, 0.4261], ["Ga", 0.6667, 0.1667, 0.4261], ["Ga", 0.8333, 0.5, 0.4261], ["Ga", 0.0, 0.8333, 0.4261], ["Ga", 1.0, 0.3333, 0.4261], ["N", 0.0, 0.5, 0.4127], ["N", 0.1667, 0.8333, 0.4127], ["N", 0.0, 0.0, 0.4127], ["N", 0.1667, 0.3333, 0.4127], ["N", 0.3333, 0.6667, 0.4127], ["N", 0.3333, 0.1667, 0.4127], ["N", 0.5, 0.5, 0.4127], ["N", 0.6667, 0.8333, 0.4127], ["N", 0.5, 0.0, 0.4127], ["N", 0.6667, 0.3333, 0.4127], ["N", 0.8333, 0.6667, 0.4127], ["N", 0.8333, 0.1667, 0.4127], ["Ga", 0.0, 0.5, 0.3715], ["Ga", 0.1667, 0.8333, 0.3715], ["Ga", 0.0, 0.0, 0.3715], ["Ga", 0.1667, 0.3333, 0.3715], ["Ga", 0.3333, 0.6667, 0.3715], ["Ga", 0.3333, 0.1667, 0.3715], ["Ga", 0.5, 0.5, 0.3715], ["Ga", 0.6667, 0.8333, 0.3715], ["Ga", 0.5, 0.0, 0.3715], ["Ga", 0.6667, 0.3333, 0.3715], ["Ga", 0.8333, 0.6667, 0.3715], ["Ga", 0.8333, 0.1667, 0.3715], ["N", 0.1667, 0.6667, 0.3581], ["N", 0.3333, 1.0, 0.3581], ["N", 0.1667, 0.1667, 0.3581], ["N", 0.3333, 0.5, 0.3581], ["N", 0.5, 0.8333, 0.3581], ["N", 0.5, 0.3333, 0.3581], ["N", 0.6667, 0.6667, 0.3581], ["N", 0.8333, 1.0, 0.3581], ["N", 0.6667, 0.1667, 0.3581], ["N", 0.8333, 0.5, 0.3581], ["N", 0.0, 0.8333, 0.3581], ["N", 1.0, 0.3333, 0.3581], ["H", 0.3333, 1.0, 0.3366], ["H", 0.1667, 0.1667, 0.3366], ["H", 0.3333, 0.5, 0.3366], ["H", 0.5, 0.8333, 0.3366], ["H", 0.6667, 0.6667, 0.3366], ["H", 0.6667, 0.1667, 0.3366], ["H", 0.8333, 0.5, 0.3366], ["H", 0.0, 0.8333, 0.3366], ["H", 1.0, 0.3333, 0.3366], ["Ga", 0.0002, 0.498, 0.9987], ["Ga", 0.1749, 0.8371, 0.9996], ["Ga", 0.0025, 0.0045, 0.0024], ["Ga", 0.165, 0.3349, 0.0016], ["Ga", 0.3381, 0.6708, 0.0008], ["Ga", 0.3272, 0.1693, 0.9992], ["Ga", 0.5036, 0.5031, 0.9983], ["Ga", 0.6727, 0.8359, 0.9984], ["Ga", 0.5031, 0.0046, 0.0047], ["Ga", 0.6653, 0.335, 0.0013], ["Ga", 0.839, 0.6742, 0.9992], ["Ga", 0.829, 0.166, 0.0004], ["N", 0.1687, 0.6676, 0.013], ["N", 0.3343, 0.0054, 0.0134], ["N", 0.1658, 0.1706, 0.0153], ["N", 0.3361, 0.503, 0.0126], ["N", 0.507, 0.8369, 0.0139], ["N", 0.4966, 0.3349, 0.0128], ["N", 0.6698, 0.669, 0.0127], ["N", 0.8309, 0.0018, 0.014], ["N", 0.6682, 0.1704, 0.0155], ["N", 0.8345, 0.5044, 0.0123], ["N", 0.0083, 0.8366, 0.0135], ["N", 0.9966, 0.332, 0.0136], ["Ga", 0.1666, 0.6666, 0.0543], ["Ga", 0.3322, 0.0008, 0.0549], ["Ga", 0.1667, 0.1672, 0.0554], ["Ga", 0.3343, 0.5004, 0.0543], ["Ga", 0.5018, 0.8331, 0.055], ["Ga", 0.499, 0.3336, 0.0542], ["Ga", 0.6672, 0.667, 0.054], ["Ga", 0.8322, 0.0, 0.0548], ["Ga", 0.6679, 0.1678, 0.0558], ["Ga", 0.834, 0.5012, 0.054], ["Ga", 0.0012, 0.8333, 0.0546], ["Ga", 0.9993, 0.3331, 0.0546], ["N", 0.0, 0.5, 0.0681], ["N", 0.1667, 0.8333, 0.0681], ["N", 0.0, 0.0, 0.0681], ["N", 0.1667, 0.3333, 0.0681], ["N", 0.3333, 0.6667, 0.0681], ["N", 0.3333, 0.1667, 0.0681], ["N", 0.5, 0.5, 0.0681], ["N", 0.6667, 0.8333, 0.0681], ["N", 0.5, 0.0, 0.0681], ["N", 0.6667, 0.3333, 0.0681], ["N", 0.8333, 0.6667, 0.0681], ["N", 0.8333, 0.1667, 0.0681], ["Ga", 0.0, 0.5, 0.1092], ["Ga", 0.1667, 0.8333, 0.1092], ["Ga", 0.0, 0.0, 0.1092], ["Ga", 0.1667, 0.3333, 0.1092], ["Ga", 0.3333, 0.6667, 0.1092], ["Ga", 0.3333, 0.1667, 0.1092], ["Ga", 0.5, 0.5, 0.1092], ["Ga", 0.6667, 0.8333, 0.1092], ["Ga", 0.5, 0.0, 0.1092], ["Ga", 0.6667, 0.3333, 0.1092], ["Ga", 0.8333, 0.6667, 0.1092], ["Ga", 0.8333, 0.1667, 0.1092], ["N", 0.1667, 0.6667, 0.1227], ["N", 0.3333, 1.0, 0.1227], ["N", 0.1667, 0.1667, 0.1227], ["N", 0.3333, 0.5, 0.1227], ["N", 0.5, 0.8333, 0.1227], ["N", 0.5, 0.3333, 0.1227], ["N", 0.6667, 0.6667, 0.1227], ["N", 0.8333, 1.0, 0.1227], ["N", 0.6667, 0.1667, 0.1227], ["N", 0.8333, 0.5, 0.1227], ["N", 0.0, 0.8333, 0.1227], ["N", 1.0, 0.3333, 0.1227], ["Ga", 0.1667, 0.6667, 0.1638], ["Ga", 0.3333, 1.0, 0.1638], ["Ga", 0.1667, 0.1667, 0.1638], ["Ga", 0.3333, 0.5, 0.1638], ["Ga", 0.5, 0.8333, 0.1638], ["Ga", 0.5, 0.3333, 0.1638], ["Ga", 0.6667, 0.6667, 0.1638], ["Ga", 0.8333, 1.0, 0.1638], ["Ga", 0.6667, 0.1667, 0.1638], ["Ga", 0.8333, 0.5, 0.1638], ["Ga", 0.0, 0.8333, 0.1638], ["Ga", 1.0, 0.3333, 0.1638], ["N", 0.0, 0.5, 0.1773], ["N", 0.1667, 0.8333, 0.1773], ["N", 0.0, 0.0, 0.1773], ["N", 0.1667, 0.3333, 0.1773], ["N", 0.3333, 0.6667, 0.1773], ["N", 0.3333, 0.1667, 0.1773], ["N", 0.5, 0.5, 0.1773], ["N", 0.6667, 0.8333, 0.1773], ["N", 0.5, 0.0, 0.1773], ["N", 0.6667, 0.3333, 0.1773], ["N", 0.8333, 0.6667, 0.1773], ["N", 0.8333, 0.1667, 0.1773], ["Ga", 0.0, 0.5, 0.2184], ["Ga", 0.1667, 0.8333, 0.2184], ["Ga", 0.0, 0.0, 0.2184], ["Ga", 0.1667, 0.3333, 0.2184], ["Ga", 0.3333, 0.6667, 0.2184], ["Ga", 0.3333, 0.1667, 0.2184], ["Ga", 0.5, 0.5, 0.2184], ["Ga", 0.6667, 0.8333, 0.2184], ["Ga", 0.5, 0.0, 0.2184], ["Ga", 0.6667, 0.3333, 0.2184], ["Ga", 0.8333, 0.6667, 0.2184], ["Ga", 0.8333, 0.1667, 0.2184], ["N", 0.1667, 0.6667, 0.2319], ["N", 0.3333, 1.0, 0.2319], ["N", 0.1667, 0.1667, 0.2319], ["N", 0.3333, 0.5, 0.2319], ["N", 0.5, 0.8333, 0.2319], ["N", 0.5, 0.3333, 0.2319], ["N", 0.6667, 0.6667, 0.2319], ["N", 0.8333, 1.0, 0.2319], ["N", 0.6667, 0.1667, 0.2319], ["N", 0.8333, 0.5, 0.2319], ["N", 0.0, 0.8333, 0.2319], ["N", 1.0, 0.3333, 0.2319], ["H", 0.3333, 1.0, 0.2534], ["H", 0.1667, 0.1667, 0.2534], ["H", 0.3333, 0.5, 0.2534], ["H", 0.5, 0.8333, 0.2534], ["H", 0.6667, 0.6667, 0.2534], ["H", 0.6667, 0.1667, 0.2534], ["H", 0.8333, 0.5, 0.2534], ["H", 0.0, 0.8333, 0.2534], ["H", 1.0, 0.3333, 0.2534], ["O", 0.129, 0.0529, 0.8796], ["Mg", 0.0966, 0.5261, 0.6795], ["O", 0.6802, 0.4908, 0.7636], ["Mg", 0.7872, 0.873, 0.6595], ["O", 0.1576, 0.8515, 0.628], ["Mg", 0.6801, 0.754, 0.8367], ["O", 0.9859, 0.3161, 0.6782], ["Si", 0.3555, 0.6426, 0.7263], ["N", 0.9497, 0.6014, 0.9064], ["O", 0.6281, 0.1683, 0.9171], ["O", 0.4119, 0.8035, 0.7143], ["Mg", 0.7772, 0.4084, 0.9079], ["Si", 0.8641, 0.2091, 0.874], ["O", 0.4209, 0.2215, 0.6267], ["Mg", 0.2986, 0.8017, 0.6461], ["Si", 0.4956, 0.4661, 0.9278], ["Mg", 0.5857, 0.0368, 0.8307], ["O", 0.724, 0.411, 0.8655], ["O", 0.876, 0.7228, 0.9605], ["Si", 0.2813, 0.1362, 0.8637], ["O", 0.0527, 0.7172, 0.7844], ["O", 0.4322, 0.8732, 0.8566], ["Si", 0.6713, 0.0688, 0.6516], ["O", 0.8841, 0.6703, 0.6271], ["Mg", 0.9817, 0.7026, 0.6985], ["Si", 0.1059, 0.8567, 0.7649], ["O", 0.9566, 0.2822, 0.7443], ["Si", 0.8017, 0.1715, 0.7567], ["Mg", 0.0927, 0.446, 0.7666], ["O", 0.9652, 0.867, 0.7658], ["O", 0.3319, 0.7296, 0.8126], ["N", 0.4146, 0.5425, 0.7938], ["Mg", 0.9787, 0.3169, 0.9413], ["O", 0.248, 0.0746, 0.8314], ["O", 0.0691, 0.0935, 0.7189], ["Si", 0.6395, 0.6828, 0.7091], ["O", 0.7012, 0.8286, 0.9581], ["N", 0.5058, 0.9897, 0.6342], ["O", 0.4901, 0.5863, 0.9083], ["O", 0.2662, 0.1531, 0.9626], ["Mg", 0.8831, 0.7231, 0.892], ["O", 0.7607, 0.51, 0.8131], ["Si", 0.1605, 0.1273, 0.6908], ["N", 0.8965, 0.8852, 0.9133], ["O", 0.8043, 0.4143, 0.7243], ["O", 0.495, 0.1399, 0.8081], ["O", 0.9687, 0.8339, 0.6722], ["Si", 0.3742, 0.7135, 0.8468], ["Mg", 0.8476, 0.6707, 0.7857], ["Mg", 0.6205, 0.9295, 0.7128], ["O", 0.3623, 0.2685, 0.7921], ["O", 0.1746, 0.733, 0.6792], ["Si", 0.12, 0.4188, 0.8335], ["O", 0.7525, 0.2282, 0.7822], ["Mg", 0.8008, 0.2708, 0.7003], ["O", 0.9672, 0.9375, 0.625], ["Si", 0.8111, 0.5466, 0.8455], ["O", 0.2175, 0.8303, 0.9591], ["Mg", 0.0171, 0.6612, 0.9438], ["O", 0.1981, 0.3423, 0.7651], ["O", 0.8023, 0.0198, 0.7682], ["O", 0.4988, 0.4947, 0.626], ["Si", 0.3907, 0.6762, 0.7861], ["O", 0.6909, 0.4119, 0.629], ["O", 0.4295, 0.859, 0.9184], ["O", 0.718, 0.753, 0.7915], ["O", 0.7023, 0.1316, 0.8641], ["Si", 0.6927, 0.8876, 0.7885], ["O", 0.6234, 0.6867, 0.6756], ["O", 0.0829, 0.4783, 0.8055], ["O", 0.3356, 0.3366, 0.9239], ["O", 0.1491, 0.3222, 0.9627], ["O", 0.9745, 0.3176, 0.85], ["Mg", 0.2796, 0.8757, 0.7078], ["O", 0.638, 0.2924, 0.9641], ["N", 0.2219, 0.5569, 0.8572], ["O", 0.4015, 0.1096, 0.8774], ["Mg", 0.4565, 0.1173, 0.6573], ["O", 0.6902, 0.9704, 0.6744], ["Si", 0.3384, 0.1147, 0.8025], ["O", 0.5244, 0.3284, 0.7237], ["Si", 0.371, 0.8548, 0.9493], ["O", 0.1235, 0.8211, 0.7321], ["Mg", 0.504, 0.6635, 0.6442], ["O", 0.7421, 0.8444, 0.7194], ["Mg", 0.5665, 0.5838, 0.7671], ["Mg", 0.5344, 0.3119, 0.88], ["Mg", 0.507, 0.0147, 0.8891], ["Mg", 0.5226, 0.7316, 0.9348], ["O", 0.6534, 0.1858, 0.6704], ["Mg", 0.3792, 0.4935, 0.8728], ["Si", 0.8589, 0.5175, 0.6412], ["O", 0.196, 0.3335, 0.8221], ["Si", 0.2068, 0.2344, 0.9441], ["Si", 0.6887, 0.4535, 0.7306], ["O", 0.0597, 0.1283, 0.6655], ["O", 0.9634, 0.4789, 0.6257], ["O", 0.3837, 0.7245, 0.9631], ["O", 0.6667, 0.8094, 0.6263], ["O", 0.3629, 0.309, 0.8652], ["O", 0.2473, 0.9924, 0.7786], ["O", 0.1229, 0.3232, 0.6293], ["Mg", 0.6595, 0.3287, 0.7933], ["O", 0.9101, 0.3182, 0.9012], ["O", 0.6853, 0.9311, 0.8202], ["Si", 0.0003, 0.044, 0.8986], ["O", 0.6026, 0.4248, 0.9143], ["Si", 0.5288, 0.3781, 0.6385], ["O", 0.9077, 0.0894, 0.8793], ["O", 0.9727, 0.997, 0.9651], ["O", 0.0754, 0.1693, 0.9219], ["O", 0.8946, 0.5316, 0.6735], ["O", 0.5183, 0.526, 0.9598], ["Si", 0.8625, 0.8596, 0.9481], ["Mg", 0.9106, 0.9642, 0.7407], ["N", 0.491, 0.6098, 0.7284], ["O", 0.5028, 0.0089, 0.9638], ["Si", 0.9981, 0.229, 0.6513], ["Si", 0.0085, 0.8327, 0.6399], ["O", 0.4924, 0.6685, 0.8506], ["O", 0.2845, 0.6393, 0.7588], ["O", 0.9796, 0.6061, 0.8463], ["O", 0.2802, 0.3011, 0.6984], ["Si", 0.292, 0.3701, 0.793], ["O", 0.5347, 0.817, 0.7747], ["O", 0.2109, 0.5186, 0.712], ["O", 0.7338, 0.6037, 0.7145], ["O", 0.3359, 0.6631, 0.6301], ["Si", 0.6435, 0.163, 0.95], ["Mg", 0.1356, 0.3079, 0.7254], ["Si", 0.414, 0.2741, 0.6983], ["N", 0.3076, 0.0959, 0.6892], ["Mg", 0.0399, 0.5361, 0.8793], ["O", 0.7054, 0.1133, 0.7287], ["O", 0.0033, 0.4909, 0.9607], ["N", 0.8349, 0.1451, 0.6335], ["Mg", 0.114, 0.6607, 0.8162], ["O", 0.791, 0.169, 0.9609], ["O", 0.7864, 0.6778, 0.855], ["O", 0.5188, 0.3607, 0.6719]]}, "structure_after_r2scan": {"lattice_angstrom": [[9.567, 5.524, 0.0], [-9.567, 5.524, 0.0], [0.0, 0.0, 47.557]], "sites_fractional": [["Ga", 0.9998, 0.4958, 0.5884], ["Ga", 0.1661, 0.835, 0.5883], ["Ga", 0.9965, 0.9954, 0.5887], ["Ga", 0.1605, 0.3307, 0.5922], ["Ga", 0.3348, 0.6655, 0.5916], ["Ga", 0.3409, 0.1692, 0.5894], ["Ga", 0.4994, 0.502, 0.5865], ["Ga", 0.6694, 0.8345, 0.5903], ["Ga", 0.5014, 0.9948, 0.5945], ["Ga", 0.6703, 0.3358, 0.5867], ["Ga", 0.8351, 0.6673, 0.5867], ["Ga", 0.8351, 0.1644, 0.5938], ["N", 0.1673, 0.6667, 0.5773], ["N", 0.3372, 0.0004, 0.5776], ["N", 0.1695, 0.1659, 0.5785], ["N", 0.3282, 0.4958, 0.5769], ["N", 0.5, 0.832, 0.5767], ["N", 0.5036, 0.3359, 0.5749], ["N", 0.6687, 0.6657, 0.5753], ["N", 0.8343, 0.0016, 0.5761], ["N", 0.6672, 0.1656, 0.5786], ["N", 0.8348, 0.5007, 0.5748], ["N", 0.001, 0.8318, 0.5744], ["N", 0.997, 0.3288, 0.5762], ["Ga", 0.1674, 0.6667, 0.5357], ["Ga", 0.3353, 0.0003, 0.536], ["Ga", 0.1671, 0.1673, 0.5362], ["Ga", 0.3311, 0.4995, 0.5357], ["Ga", 0.4999, 0.8335, 0.5362], ["Ga", 0.5005, 0.3337, 0.5343], ["Ga", 0.6672, 0.6677, 0.5347], ["Ga", 0.8329, 0.0006, 0.5357], ["Ga", 0.6669, 0.1647, 0.5365], ["Ga", 0.8339, 0.5002, 0.5343], ["Ga", 0.0006, 0.8336, 0.5342], ["Ga", 0.9989, 0.3313, 0.5357], ["N", 0.0, 0.5, 0.5219], ["N", 0.1667, 0.8333, 0.5219], ["N", 0.0, 0.0, 0.5219], ["N", 0.1667, 0.3333, 0.5219], ["N", 0.3333, 0.6667, 0.5219], ["N", 0.3333, 0.1667, 0.5219], ["N", 0.5, 0.5, 0.5219], ["N", 0.6667, 0.8333, 0.5219], ["N", 0.5, 0.0, 0.5219], ["N", 0.6667, 0.3333, 0.5219], ["N", 0.8333, 0.6667, 0.5219], ["N", 0.8333, 0.1667, 0.5219], ["Ga", 0.0, 0.5, 0.4807], ["Ga", 0.1667, 0.8333, 0.4807], ["Ga", 0.0, 0.0, 0.4807], ["Ga", 0.1667, 0.3333, 0.4807], ["Ga", 0.3333, 0.6667, 0.4807], ["Ga", 0.3333, 0.1667, 0.4807], ["Ga", 0.5, 0.5, 0.4807], ["Ga", 0.6667, 0.8333, 0.4807], ["Ga", 0.5, 0.0, 0.4807], ["Ga", 0.6667, 0.3333, 0.4807], ["Ga", 0.8333, 0.6667, 0.4807], ["Ga", 0.8333, 0.1667, 0.4807], ["N", 0.1667, 0.6667, 0.4673], ["N", 0.3333, 1.0, 0.4673], ["N", 0.1667, 0.1667, 0.4673], ["N", 0.3333, 0.5, 0.4673], ["N", 0.5, 0.8333, 0.4673], ["N", 0.5, 0.3333, 0.4673], ["N", 0.6667, 0.6667, 0.4673], ["N", 0.8333, 1.0, 0.4673], ["N", 0.6667, 0.1667, 0.4673], ["N", 0.8333, 0.5, 0.4673], ["N", 0.0, 0.8333, 0.4673], ["N", 1.0, 0.3333, 0.4673], ["Ga", 0.1667, 0.6667, 0.4261], ["Ga", 0.3333, 1.0, 0.4261], ["Ga", 0.1667, 0.1667, 0.4261], ["Ga", 0.3333, 0.5, 0.4261], ["Ga", 0.5, 0.8333, 0.4261], ["Ga", 0.5, 0.3333, 0.4261], ["Ga", 0.6667, 0.6667, 0.4261], ["Ga", 0.8333, 1.0, 0.4261], ["Ga", 0.6667, 0.1667, 0.4261], ["Ga", 0.8333, 0.5, 0.4261], ["Ga", 0.0, 0.8333, 0.4261], ["Ga", 1.0, 0.3333, 0.4261], ["N", 0.0, 0.5, 0.4127], ["N", 0.1667, 0.8333, 0.4127], ["N", 0.0, 0.0, 0.4127], ["N", 0.1667, 0.3333, 0.4127], ["N", 0.3333, 0.6667, 0.4127], ["N", 0.3333, 0.1667, 0.4127], ["N", 0.5, 0.5, 0.4127], ["N", 0.6667, 0.8333, 0.4127], ["N", 0.5, 0.0, 0.4127], ["N", 0.6667, 0.3333, 0.4127], ["N", 0.8333, 0.6667, 0.4127], ["N", 0.8333, 0.1667, 0.4127], ["Ga", 0.0, 0.5, 0.3715], ["Ga", 0.1667, 0.8333, 0.3715], ["Ga", 0.0, 0.0, 0.3715], ["Ga", 0.1667, 0.3333, 0.3715], ["Ga", 0.3333, 0.6667, 0.3715], ["Ga", 0.3333, 0.1667, 0.3715], ["Ga", 0.5, 0.5, 0.3715], ["Ga", 0.6667, 0.8333, 0.3715], ["Ga", 0.5, 0.0, 0.3715], ["Ga", 0.6667, 0.3333, 0.3715], ["Ga", 0.8333, 0.6667, 0.3715], ["Ga", 0.8333, 0.1667, 0.3715], ["N", 0.1667, 0.6667, 0.3581], ["N", 0.3333, 1.0, 0.3581], ["N", 0.1667, 0.1667, 0.3581], ["N", 0.3333, 0.5, 0.3581], ["N", 0.5, 0.8333, 0.3581], ["N", 0.5, 0.3333, 0.3581], ["N", 0.6667, 0.6667, 0.3581], ["N", 0.8333, 1.0, 0.3581], ["N", 0.6667, 0.1667, 0.3581], ["N", 0.8333, 0.5, 0.3581], ["N", 0.0, 0.8333, 0.3581], ["N", 1.0, 0.3333, 0.3581], ["H", 0.3333, 1.0, 0.3366], ["H", 0.1667, 0.1667, 0.3366], ["H", 0.3333, 0.5, 0.3366], ["H", 0.5, 0.8333, 0.3366], ["H", 0.6667, 0.6667, 0.3366], ["H", 0.6667, 0.1667, 0.3366], ["H", 0.8333, 0.5, 0.3366], ["H", 0.0, 0.8333, 0.3366], ["H", 1.0, 0.3333, 0.3366], ["Ga", 0.9987, 0.4972, 0.9987], ["Ga", 0.173, 0.8359, 0.9995], ["Ga", 0.0009, 0.0027, 0.0021], ["Ga", 0.1626, 0.3333, 0.0014], ["Ga", 0.3367, 0.6693, 0.0008], ["Ga", 0.3259, 0.169, 0.9988], ["Ga", 0.502, 0.5016, 0.9983], ["Ga", 0.6714, 0.8346, 0.9984], ["Ga", 0.5016, 0.0033, 0.0045], ["Ga", 0.6636, 0.3334, 0.001], ["Ga", 0.8368, 0.6723, 0.9992], ["Ga", 0.8273, 0.165, 1.0], ["N", 0.1679, 0.6669, 0.0131], ["N", 0.333, 0.0048, 0.0132], ["N", 0.1642, 0.1691, 0.0152], ["N", 0.3343, 0.5014, 0.0126], ["N", 0.5058, 0.836, 0.014], ["N", 0.4954, 0.3336, 0.0128], ["N", 0.6682, 0.668, 0.0128], ["N", 0.83, 0.0012, 0.0138], ["N", 0.6668, 0.1689, 0.0154], ["N", 0.8325, 0.5029, 0.0124], ["N", 0.0068, 0.8352, 0.0136], ["N", 0.9947, 0.3307, 0.0137], ["Ga", 0.1664, 0.6665, 0.0542], ["Ga", 0.332, 0.0009, 0.0546], ["Ga", 0.1665, 0.167, 0.0552], ["Ga", 0.3339, 0.5001, 0.0542], ["Ga", 0.5018, 0.8331, 0.0549], ["Ga", 0.4988, 0.3334, 0.054], ["Ga", 0.667, 0.6669, 0.054], ["Ga", 0.8321, 0.0001, 0.0545], ["Ga", 0.6678, 0.1676, 0.0556], ["Ga", 0.8336, 0.501, 0.0539], ["Ga", 0.0011, 0.8331, 0.0545], ["Ga", 0.9989, 0.3328, 0.0545], ["N", 0.0, 0.5, 0.0681], ["N", 0.1667, 0.8333, 0.0681], ["N", 0.0, 0.0, 0.0681], ["N", 0.1667, 0.3333, 0.0681], ["N", 0.3333, 0.6667, 0.0681], ["N", 0.3333, 0.1667, 0.0681], ["N", 0.5, 0.5, 0.0681], ["N", 0.6667, 0.8333, 0.0681], ["N", 0.5, 0.0, 0.0681], ["N", 0.6667, 0.3333, 0.0681], ["N", 0.8333, 0.6667, 0.0681], ["N", 0.8333, 0.1667, 0.0681], ["Ga", 0.0, 0.5, 0.1092], ["Ga", 0.1667, 0.8333, 0.1092], ["Ga", 0.0, 0.0, 0.1092], ["Ga", 0.1667, 0.3333, 0.1092], ["Ga", 0.3333, 0.6667, 0.1092], ["Ga", 0.3333, 0.1667, 0.1092], ["Ga", 0.5, 0.5, 0.1092], ["Ga", 0.6667, 0.8333, 0.1092], ["Ga", 0.5, 0.0, 0.1092], ["Ga", 0.6667, 0.3333, 0.1092], ["Ga", 0.8333, 0.6667, 0.1092], ["Ga", 0.8333, 0.1667, 0.1092], ["N", 0.1667, 0.6667, 0.1227], ["N", 0.3333, 1.0, 0.1227], ["N", 0.1667, 0.1667, 0.1227], ["N", 0.3333, 0.5, 0.1227], ["N", 0.5, 0.8333, 0.1227], ["N", 0.5, 0.3333, 0.1227], ["N", 0.6667, 0.6667, 0.1227], ["N", 0.8333, 1.0, 0.1227], ["N", 0.6667, 0.1667, 0.1227], ["N", 0.8333, 0.5, 0.1227], ["N", 0.0, 0.8333, 0.1227], ["N", 1.0, 0.3333, 0.1227], ["Ga", 0.1667, 0.6667, 0.1638], ["Ga", 0.3333, 1.0, 0.1638], ["Ga", 0.1667, 0.1667, 0.1638], ["Ga", 0.3333, 0.5, 0.1638], ["Ga", 0.5, 0.8333, 0.1638], ["Ga", 0.5, 0.3333, 0.1638], ["Ga", 0.6667, 0.6667, 0.1638], ["Ga", 0.8333, 1.0, 0.1638], ["Ga", 0.6667, 0.1667, 0.1638], ["Ga", 0.8333, 0.5, 0.1638], ["Ga", 0.0, 0.8333, 0.1638], ["Ga", 1.0, 0.3333, 0.1638], ["N", 0.0, 0.5, 0.1773], ["N", 0.1667, 0.8333, 0.1773], ["N", 0.0, 0.0, 0.1773], ["N", 0.1667, 0.3333, 0.1773], ["N", 0.3333, 0.6667, 0.1773], ["N", 0.3333, 0.1667, 0.1773], ["N", 0.5, 0.5, 0.1773], ["N", 0.6667, 0.8333, 0.1773], ["N", 0.5, 0.0, 0.1773], ["N", 0.6667, 0.3333, 0.1773], ["N", 0.8333, 0.6667, 0.1773], ["N", 0.8333, 0.1667, 0.1773], ["Ga", 0.0, 0.5, 0.2184], ["Ga", 0.1667, 0.8333, 0.2184], ["Ga", 0.0, 0.0, 0.2184], ["Ga", 0.1667, 0.3333, 0.2184], ["Ga", 0.3333, 0.6667, 0.2184], ["Ga", 0.3333, 0.1667, 0.2184], ["Ga", 0.5, 0.5, 0.2184], ["Ga", 0.6667, 0.8333, 0.2184], ["Ga", 0.5, 0.0, 0.2184], ["Ga", 0.6667, 0.3333, 0.2184], ["Ga", 0.8333, 0.6667, 0.2184], ["Ga", 0.8333, 0.1667, 0.2184], ["N", 0.1667, 0.6667, 0.2319], ["N", 0.3333, 1.0, 0.2319], ["N", 0.1667, 0.1667, 0.2319], ["N", 0.3333, 0.5, 0.2319], ["N", 0.5, 0.8333, 0.2319], ["N", 0.5, 0.3333, 0.2319], ["N", 0.6667, 0.6667, 0.2319], ["N", 0.8333, 1.0, 0.2319], ["N", 0.6667, 0.1667, 0.2319], ["N", 0.8333, 0.5, 0.2319], ["N", 0.0, 0.8333, 0.2319], ["N", 1.0, 0.3333, 0.2319], ["H", 0.3333, 1.0, 0.2534], ["H", 0.1667, 0.1667, 0.2534], ["H", 0.3333, 0.5, 0.2534], ["H", 0.5, 0.8333, 0.2534], ["H", 0.6667, 0.6667, 0.2534], ["H", 0.6667, 0.1667, 0.2534], ["H", 0.8333, 0.5, 0.2534], ["H", 0.0, 0.8333, 0.2534], ["H", 1.0, 0.3333, 0.2534], ["O", 0.1149, 0.0427, 0.8792], ["Mg", 0.086, 0.5167, 0.6806], ["O", 0.6693, 0.4788, 0.7636], ["Mg", 0.7785, 0.8632, 0.6609], ["O", 0.1522, 0.8461, 0.6283], ["Mg", 0.67, 0.7442, 0.8368], ["O", 0.9756, 0.3074, 0.6782], ["Si", 0.3457, 0.6304, 0.7267], ["N", 0.9479, 0.6015, 0.9059], ["O", 0.6176, 0.1592, 0.9169], ["O", 0.4018, 0.7906, 0.7142], ["Mg", 0.772, 0.4144, 0.9077], ["Si", 0.8516, 0.2025, 0.8741], ["O", 0.4157, 0.2149, 0.6267], ["Mg", 0.2909, 0.7932, 0.6467], ["Si", 0.489, 0.4636, 0.9279], ["Mg", 0.574, 0.0258, 0.8304], ["O", 0.7124, 0.4061, 0.8661], ["O", 0.8716, 0.7172, 0.9607], ["Si", 0.269, 0.1253, 0.8638], ["O", 0.0403, 0.7048, 0.7842], ["O", 0.422, 0.8618, 0.8567], ["Si", 0.6652, 0.0627, 0.6516], ["O", 0.8794, 0.6651, 0.6273], ["Mg", 0.9657, 0.6932, 0.6996], ["Si", 0.0937, 0.845, 0.765], ["O", 0.9428, 0.2677, 0.744], ["Si", 0.7882, 0.1583, 0.7569], ["Mg", 0.0777, 0.4329, 0.7667], ["O", 0.954, 0.8566, 0.7659], ["O", 0.3203, 0.7177, 0.8127], ["N", 0.4018, 0.5301, 0.7943], ["Mg", 0.9722, 0.3164, 0.9404], ["O", 0.2356, 0.0622, 0.8316], ["O", 0.0597, 0.0838, 0.7188], ["Si", 0.6298, 0.672, 0.7095], ["O", 0.6983, 0.8255, 0.9585], ["N", 0.5006, 0.9835, 0.6341], ["O", 0.4893, 0.5857, 0.9083], ["O", 0.2667, 0.1579, 0.9622], ["Mg", 0.8976, 0.7325, 0.8898], ["O", 0.7466, 0.5, 0.8135], ["Si", 0.1529, 0.1194, 0.6909], ["N", 0.8897, 0.8796, 0.9134], ["O", 0.7973, 0.4061, 0.7245], ["O", 0.4826, 0.1289, 0.8083], ["O", 0.9602, 0.8266, 0.6724], ["Si", 0.3634, 0.7019, 0.8468], ["Mg", 0.8361, 0.6603, 0.7859], ["Mg", 0.6095, 0.9178, 0.713], ["O", 0.3484, 0.2559, 0.7922], ["O", 0.1644, 0.7227, 0.679], ["Si", 0.1088, 0.4079, 0.8337], ["O", 0.7407, 0.2168, 0.7824], ["Mg", 0.7918, 0.2594, 0.7011], ["O", 0.9639, 0.9327, 0.6251], ["Si", 0.8006, 0.5394, 0.8455], ["O", 0.2157, 0.8279, 0.9595], ["Mg", 0.0141, 0.6586, 0.9432], ["O", 0.1842, 0.3305, 0.7656], ["O", 0.7896, 0.0077, 0.7681], ["O", 0.4925, 0.4878, 0.6262], ["Si", 0.379, 0.6641, 0.7863], ["O", 0.6851, 0.4065, 0.629], ["O", 0.4257, 0.8534, 0.9186], ["O", 0.706, 0.7416, 0.7915], ["O", 0.6899, 0.1237, 0.864], ["Si", 0.6806, 0.876, 0.7886], ["O", 0.6134, 0.6759, 0.676], ["O", 0.0723, 0.4673, 0.8057], ["O", 0.3256, 0.341, 0.9235], ["O", 0.1398, 0.317, 0.9629], ["O", 0.9626, 0.3082, 0.8501], ["Mg", 0.2674, 0.8606, 0.7084], ["O", 0.6344, 0.2876, 0.9641], ["N", 0.2114, 0.5459, 0.8573], ["O", 0.3857, 0.0955, 0.8781], ["Mg", 0.4494, 0.1093, 0.6577], ["O", 0.683, 0.9642, 0.6746], ["Si", 0.3259, 0.1033, 0.8026], ["O", 0.5162, 0.3173, 0.7236], ["Si", 0.3682, 0.851, 0.9493], ["O", 0.1103, 0.8091, 0.7322], ["Mg", 0.4974, 0.6566, 0.6446], ["O", 0.7343, 0.835, 0.7189], ["Mg", 0.5539, 0.5697, 0.7678], ["Mg", 0.5229, 0.2973, 0.8808], ["Mg", 0.4971, 0.0051, 0.8886], ["Mg", 0.5229, 0.7341, 0.9338], ["O", 0.6472, 0.1794, 0.6704], ["Mg", 0.3695, 0.4836, 0.8732], ["Si", 0.8526, 0.5116, 0.6414], ["O", 0.1821, 0.3198, 0.8224], ["Si", 0.2008, 0.2338, 0.9438], ["Si", 0.6799, 0.443, 0.7308], ["O", 0.0522, 0.1219, 0.6656], ["O", 0.9572, 0.4738, 0.6259], ["O", 0.3819, 0.7217, 0.9633], ["O", 0.6621, 0.8012, 0.6267], ["O", 0.352, 0.2975, 0.8656], ["O", 0.2354, 0.9801, 0.7788], ["O", 0.1161, 0.3172, 0.6295], ["Mg", 0.648, 0.3179, 0.7937], ["O", 0.8985, 0.3136, 0.901], ["O", 0.6747, 0.9212, 0.8203], ["Si", 0.9901, 0.0386, 0.8987], ["O", 0.5892, 0.412, 0.9152], ["Si", 0.5227, 0.3711, 0.6388], ["O", 0.8953, 0.0837, 0.8804], ["O", 0.9714, 0.9902, 0.965], ["O", 0.0687, 0.1641, 0.922], ["O", 0.8851, 0.5246, 0.6738], ["O", 0.5129, 0.5209, 0.9601], ["Si", 0.8585, 0.8537, 0.948], ["Mg", 0.9009, 0.9549, 0.7409], ["N", 0.4824, 0.5996, 0.729], ["O", 0.5001, 0.0048, 0.9638], ["Si", 0.9908, 0.2221, 0.6515], ["Si", 0.0031, 0.8272, 0.6403], ["O", 0.4822, 0.6582, 0.8508], ["O", 0.2739, 0.628, 0.7589], ["O", 0.9687, 0.5962, 0.8459], ["O", 0.2723, 0.2933, 0.6989], ["Si", 0.2785, 0.3581, 0.7934], ["O", 0.5225, 0.806, 0.7752], ["O", 0.2012, 0.5071, 0.7122], ["O", 0.7251, 0.5936, 0.7147], ["O", 0.3312, 0.6579, 0.63], ["Si", 0.6388, 0.1587, 0.9496], ["Mg", 0.1257, 0.2963, 0.726], ["Si", 0.4051, 0.2648, 0.6983], ["N", 0.2984, 0.0884, 0.6888], ["Mg", 0.0319, 0.5292, 0.8789], ["O", 0.6905, 0.1011, 0.7291], ["O", 0.9991, 0.4889, 0.9609], ["N", 0.8285, 0.1389, 0.6334], ["Mg", 0.1031, 0.6496, 0.816], ["O", 0.7869, 0.1659, 0.9606], ["O", 0.7835, 0.6755, 0.8548], ["O", 0.5109, 0.3526, 0.672]]}, "definitions": "The barrier for holes is the channel's valence edge less the insulator's, and that for electrons is the insulator's conduction edge less the channel's. By our own rule, the glass's valence edge passes over one filled level for every 20 anions, which in oxides usually puts it 0.2 to 0.7 eV under the highest, and with nitrogen can put it further. Its conduction edge passes over up to as many empty levels that are spread over fewer than ten atoms.", "run_times": ["r²SCAN and HSE06 on the channel's crystal (4 atoms): 11 s on 16 vCPUs (Intel Xeon).", "melt, quench and vibrations of the glass with PET-MAD, 6 runs (126 atoms): 2,773 to 2,915 s each on 4 vCPUs (AMD EPYC).", "r²SCAN relaxation of the glass in the DFT code, 6 runs (126 atoms): 111 to 414 s each on 16 vCPUs (AMD EPYC).", "levels of the glass in the DFT code, once with HSE06 and twice with dielectric-dependent PBE0, 6 runs (126 atoms): 285 to 457 s each on 16 vCPUs (AMD EPYC).", "melt and quench of the insulator on the channel with PET-MAD, 10 runs (308 atoms): 1,350 to 2,013 s each on 16 vCPUs (AMD EPYC).", "r²SCAN relaxation of the stack in the DFT code, 10 runs (398 atoms): 383 to 1,468 s each on 16 vCPUs (Intel Xeon)."]}